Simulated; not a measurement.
{"series": "H that takes the H off one passivated site (at H100, a dangling bond on In, backed by two As and two O) in a stack of Al₂O₃ on In-terminated InAs(001), by that H", "what_changes": "that H", "about": "These values are gathered from the members' own records, and the series may have further members that aren't given here. A pair of members is compared in the methods that have both. The methods disagree on it if two put it in opposite orders, each by more than any stated margin, and it's otherwise too close to tell if one is within that margin. Signs are counted likewise. A percentage is null where the mean size is within the margin. Agreement between methods doesn't show that they're right.", "quantities": [{"quantity": "the barrier from the start, in eV", "methods_and_checks": ["Plane-wave PAW DFT, with waves that fade out about a cutoff of 510 eV and end at 561, the one k-point (¼, ¼, ¼) and 0.01 eV of Gaussian smearing. A learned potential proposed each route, and r²SCAN and HSE06 each relaxed its ends and its elastic band, unless a member's note says otherwise. The other hybrids are single points on HSE06's path, and the other functionals on r²SCAN's. Each member has its own lowest route, so the partner atoms can differ, as well as what the series changes. A route has a start and an end. Each is this route's own local minimum, with the reactants or the products side by side, and their lowest form can lie well under it. A site alone was relaxed once from the clean stack's structure, with no search for lower forms. Against 10 measured activation energies of H₂'s reaction with dangling bonds and of the H's loss, with zero-point terms, HSE06 was 0.35 eV off on average (16% of their size). That missed our marks, but beat predicting no change between like cases. The others' mean misses were: HISS 0.36 eV (17%), r²SCAN 0.39 eV (18%). At the Si and Ge of a channel, its barriers counted from H₂ in the gas were on average 0.33 eV too low (21%), and its energies to free an H atom 0.48 eV too high (18%). Some of the measured barriers count from H₂ dissolved in the oxide, which could move that first error by 0.1 eV (6%) either way. Those are all in Si, SiGe, SiC or SiO₂, and no other material's, passivant's or step's energy was checked. For Al₂O₃ on In-terminated InAs(001), the HSE06 barrier for holes from InAs into amorphous Al₂O₃, as a mean over its interfaces, is 0.59 eV (22%) under the median of 2 laboratories' measurements. For Al₂O₃ on In-terminated InAs(001), the HSE06 barrier for electrons from the valence edge of InAs into amorphous Al₂O₃, as a mean over its interfaces, is 0.10 eV (3%) under the median of 2 laboratories' measurements. "], "members": [{"member": "H in a bond of the channel, with the charge +1", "note": "The step is In–H + H in a bond of the channel → bare In + H₂, in a cell of charge +1. In HSE06 and r²SCAN H258 starts on As76 alone, and not midway in a bond. In r²SCAN an atom over 5 Å away moves by over 0.4 Å between the ends, so the energies may include a change in the stack itself. The two paths differ in whether In85–O92 changes, so some of the functionals' spread may come from that.", "HSE06": 0.66, "HISS": 0.82, "r²SCAN": 0.58}, {"member": "a proton on an anion", "note": "The step is In–H + H on an anion → bare In + H₂, in a cell of charge +1. In HSE06 and r²SCAN an atom over 5 Å away moves by over 0.4 Å between the ends, so the energies may include a change in the stack itself. In r²SCAN another route's start, with the reactants placed otherwise, lies 0.60 eV under this one's, so the barrier from there is that much higher. The two paths differ in whether In87–O99 changes, so some of the functionals' spread may come from that.", "HSE06": 0.03, "HISS": 0.02, "r²SCAN": 0.04}], "agreement": {"margin": 0.05, "all methods": {"on_each_member's_sign": {"agree": 1, "disagree": 0, "too_close_to_tell": 1}, "on_each_pair's_order": {"agree": 1, "disagree": 0}}, "HISS against HSE06": {"on_each_member's_sign": {"agree": 1, "disagree": 0, "too_close_to_tell": 1}, "on_each_pair's_order": {"agree": 1, "disagree": 0}, "mean_difference": 0.075, "mean_absolute_difference_as_percent_of_the_mean_size": 24.6, "mean_absolute_difference_in_changes_between_members_as_percent_of_their_mean_size": 27.0}, "r²SCAN against HSE06": {"on_each_member's_sign": {"agree": 1, "disagree": 0, "too_close_to_tell": 1}, "on_each_pair's_order": {"agree": 1, "disagree": 0}, "mean_difference": -0.035, "mean_absolute_difference_as_percent_of_the_mean_size": 13.0, "mean_absolute_difference_in_changes_between_members_as_percent_of_their_mean_size": 14.3}}}, {"quantity": "the reverse barrier, in eV", "methods_and_checks": ["Plane-wave PAW DFT, with waves that fade out about a cutoff of 510 eV and end at 561, the one k-point (¼, ¼, ¼) and 0.01 eV of Gaussian smearing. A learned potential proposed each route, and r²SCAN and HSE06 each relaxed its ends and its elastic band, unless a member's note says otherwise. The other hybrids are single points on HSE06's path, and the other functionals on r²SCAN's. Each member has its own lowest route, so the partner atoms can differ, as well as what the series changes. A route has a start and an end. Each is this route's own local minimum, with the reactants or the products side by side, and their lowest form can lie well under it. A site alone was relaxed once from the clean stack's structure, with no search for lower forms. Against 10 measured activation energies of H₂'s reaction with dangling bonds and of the H's loss, with zero-point terms, HSE06 was 0.35 eV off on average (16% of their size). That missed our marks, but beat predicting no change between like cases. The others' mean misses were: HISS 0.36 eV (17%), r²SCAN 0.39 eV (18%). At the Si and Ge of a channel, its barriers counted from H₂ in the gas were on average 0.33 eV too low (21%), and its energies to free an H atom 0.48 eV too high (18%). Some of the measured barriers count from H₂ dissolved in the oxide, which could move that first error by 0.1 eV (6%) either way. Those are all in Si, SiGe, SiC or SiO₂, and no other material's, passivant's or step's energy was checked. For Al₂O₃ on In-terminated InAs(001), the HSE06 barrier for holes from InAs into amorphous Al₂O₃, as a mean over its interfaces, is 0.59 eV (22%) under the median of 2 laboratories' measurements. For Al₂O₃ on In-terminated InAs(001), the HSE06 barrier for electrons from the valence edge of InAs into amorphous Al₂O₃, as a mean over its interfaces, is 0.10 eV (3%) under the median of 2 laboratories' measurements. "], "members": [{"member": "H in a bond of the channel, with the charge +1", "note": "The step is In–H + H in a bond of the channel → bare In + H₂, in a cell of charge +1. In HSE06 and r²SCAN H258 starts on As76 alone, and not midway in a bond. In r²SCAN an atom over 5 Å away moves by over 0.4 Å between the ends, so the energies may include a change in the stack itself. The two paths differ in whether In85–O92 changes, so some of the functionals' spread may come from that.", "HSE06": 1.64, "HISS": 1.73, "r²SCAN": 1.6}, {"member": "a proton on an anion", "note": "The step is In–H + H on an anion → bare In + H₂, in a cell of charge +1. In HSE06 and r²SCAN an atom over 5 Å away moves by over 0.4 Å between the ends, so the energies may include a change in the stack itself. In r²SCAN another route's start, with the reactants placed otherwise, lies 0.60 eV under this one's, so the barrier from there is that much higher. The two paths differ in whether In87–O99 changes, so some of the functionals' spread may come from that.", "HSE06": 1.02, "HISS": 0.84, "r²SCAN": 1.25}], "agreement": {"margin": 0.05, "all methods": {"on_each_member's_sign": {"agree": 2, "disagree": 0}, "on_each_pair's_order": {"agree": 1, "disagree": 0}}, "HISS against HSE06": {"on_each_member's_sign": {"agree": 2, "disagree": 0}, "on_each_pair's_order": {"agree": 1, "disagree": 0}, "mean_difference": -0.045, "mean_absolute_difference_as_percent_of_the_mean_size": 10.2, "mean_absolute_difference_in_changes_between_members_as_percent_of_their_mean_size": 43.5}, "r²SCAN against HSE06": {"on_each_member's_sign": {"agree": 2, "disagree": 0}, "on_each_pair's_order": {"agree": 1, "disagree": 0}, "mean_difference": 0.095, "mean_absolute_difference_as_percent_of_the_mean_size": 10.2, "mean_absolute_difference_in_changes_between_members_as_percent_of_their_mean_size": 43.5}}}, {"quantity": "the reaction energy, in eV", "methods_and_checks": ["Plane-wave PAW DFT, with waves that fade out about a cutoff of 510 eV and end at 561, the one k-point (¼, ¼, ¼) and 0.01 eV of Gaussian smearing. A learned potential proposed each route, and r²SCAN and HSE06 each relaxed its ends and its elastic band, unless a member's note says otherwise. The other hybrids are single points on HSE06's path, and the other functionals on r²SCAN's. Each member has its own lowest route, so the partner atoms can differ, as well as what the series changes. A route has a start and an end. Each is this route's own local minimum, with the reactants or the products side by side, and their lowest form can lie well under it. A site alone was relaxed once from the clean stack's structure, with no search for lower forms. Against 10 measured activation energies of H₂'s reaction with dangling bonds and of the H's loss, with zero-point terms, HSE06 was 0.35 eV off on average (16% of their size). That missed our marks, but beat predicting no change between like cases. The others' mean misses were: HISS 0.36 eV (17%), r²SCAN 0.39 eV (18%). At the Si and Ge of a channel, its barriers counted from H₂ in the gas were on average 0.33 eV too low (21%), and its energies to free an H atom 0.48 eV too high (18%). Some of the measured barriers count from H₂ dissolved in the oxide, which could move that first error by 0.1 eV (6%) either way. Those are all in Si, SiGe, SiC or SiO₂, and no other material's, passivant's or step's energy was checked. For Al₂O₃ on In-terminated InAs(001), the HSE06 barrier for holes from InAs into amorphous Al₂O₃, as a mean over its interfaces, is 0.59 eV (22%) under the median of 2 laboratories' measurements. For Al₂O₃ on In-terminated InAs(001), the HSE06 barrier for electrons from the valence edge of InAs into amorphous Al₂O₃, as a mean over its interfaces, is 0.10 eV (3%) under the median of 2 laboratories' measurements. "], "members": [{"member": "H in a bond of the channel, with the charge +1", "note": "The step is In–H + H in a bond of the channel → bare In + H₂, in a cell of charge +1. In HSE06 and r²SCAN H258 starts on As76 alone, and not midway in a bond. In r²SCAN an atom over 5 Å away moves by over 0.4 Å between the ends, so the energies may include a change in the stack itself. The two paths differ in whether In85–O92 changes, so some of the functionals' spread may come from that.", "HSE06": -0.97, "HISS": -0.91, "r²SCAN": -1.01}, {"member": "a proton on an anion", "note": "The step is In–H + H on an anion → bare In + H₂, in a cell of charge +1. In HSE06 and r²SCAN an atom over 5 Å away moves by over 0.4 Å between the ends, so the energies may include a change in the stack itself. In r²SCAN another route's start, with the reactants placed otherwise, lies 0.60 eV under this one's, so the barrier from there is that much higher. The two paths differ in whether In87–O99 changes, so some of the functionals' spread may come from that.", "HSE06": -0.99, "HISS": -0.82, "r²SCAN": -1.2}], "agreement": {"margin": 0.05, "all methods": {"on_each_member's_sign": {"agree": 2, "disagree": 0}, "on_each_pair's_order": {"agree": 0, "disagree": 1}}, "HISS against HSE06": {"on_each_member's_sign": {"agree": 2, "disagree": 0}, "on_each_pair's_order": {"agree": 0, "disagree": 0, "too_close_to_tell": 1}, "mean_difference": 0.115, "mean_absolute_difference_as_percent_of_the_mean_size": 11.7, "mean_absolute_difference_in_changes_between_members_as_percent_of_their_mean_size": null}, "r²SCAN against HSE06": {"on_each_member's_sign": {"agree": 2, "disagree": 0}, "on_each_pair's_order": {"agree": 0, "disagree": 0, "too_close_to_tell": 1}, "mean_difference": -0.125, "mean_absolute_difference_as_percent_of_the_mean_size": 12.8, "mean_absolute_difference_in_changes_between_members_as_percent_of_their_mean_size": null}}}]}